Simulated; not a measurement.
{"reaction": "[Hg(H₂O)₆]²⁺ + Br⁻ ⇌ [HgBr(H₂O)₅]⁺ + H₂O", "what": "Binding of Br⁻, to give Hg(II) with 1 × bromide, at a net charge of +1", "ligand": {"name": "bromide", "as_a_neutral_molecule": "HBr", "SMILES_without_its_movable_protons,_and_with_its_donors_numbered": "[Br-:1]"}, "about": "An equilibrium in water at 25 °C and infinite dilution, of the sort that decides what wet etches, cleans and polishes dissolve and keep in solution. A complex here has one central atom, and is given in its lowest form found, with whatever number of bound waters that has. Ions and ligands are crossed to fill series, so many of these species would really precipitate, polymerise or react further, or form too slowly to be seen, and none of that is considered.", "series": ["Binding of Br⁻, to give M(II) with 1 × bromide, at a net charge of +1", "Binding of L, with a charge of −1, to give Hg(II) with 1 × L, at a net charge of +1", "Binding of Br⁻, to give Hg(II) with n × bromide, at a net charge of +2 − n"], "method": {"solvent": "There are two models of the water, both inside a continuum. The fuller one gives each solute 12 explicit outer waters, beyond any that are bound to its centre. The other has no outer waters. The continuum has no hydrogen bonds, and hydrates small or highly charged ions too weakly, so without outer waters a reaction that neutralises charge is often too favourable by many powers of ten.", "structures": "The learned potential OrbMol-v2, with a cheap continuum and corrections from DFT, searched the number of bound waters, the donors, the protons' places, the shape and the conformation. The lowest forms were then relaxed in B3LYP-D4 by PySCF, in C-PCM water with SMD's radii, with def2-SVP on H to F, def2-TZVP on heavier atoms (less the main groups' f functions), and diffuse functions on N, chalcogens and halogens. They were ranked by their free energy in ωB97M-V, the main method, less 8 kJ/mol for each bound water, which is our estimate of its gain from outer waters. The lowest was given outer waters, as were any close second and any likely form with one or two more bound waters, which may last only among outer ones. The lowest of those was then taken, by that method and the potential's vibrations, or by DFT's own where those were in doubt. It's used in every method. The model with no outer waters uses the form from which that cluster was begun, which needn't be its own lowest. Except under its clusters, a species is described below as it is with no outer waters.", "outer_waters": "The learned potential searched about 250 arrangements of the outer waters on that form, and B3LYP-D4 relaxed the whole of the likeliest cluster in which the solute keeps its protons and ligands. Its vibrations are from one-sided differences of DFT's forces, less the potential's estimate of their anharmonic error. A solute X has the chemical potential of X(H₂O)₁₂, less that of (H₂O)₁₂ at a twelfth of the liquid's concentration. One minimum so stands for the liquid's many arrangements. Bound waters may come off as it relaxes, which leaves more than 12 outer ones, and those further ones are subtracted at water's own chemical potential. The solute's conformation isn't searched again among the waters, so it may keep an inner hydrogen bond that they would really open. A free ligand, or an ion with only water's ligands, usually has the mean of two or three independent searches. Any CCSD(T) value with outer waters is ωB97M-V's, plus what CCSD(T) changes in the reaction without them, in which each proton is for this counted as H₃O⁺ less H₂O. There is none if a species has another form among the waters.", "free_energies": "All methods share the terms for nuclear motion: a rigid rotor with B3LYP-D4's unscaled harmonic vibrations, from differences of its forces, with Grimme's free-rotor entropy for modes under about 100 cm⁻¹. Small imaginary wavenumbers, which waters' nearly free turns often give, count as real. The terms include the spin's multiplicity and the symmetry number, which for a complex and its clusters is that of its donors on the nearest ideal polyhedron, halved if it's chiral and its ligand isn't. A linear complex has the whole molecule's, if that is larger. Other forms, conformers and orbital degeneracy aren't counted. Solutes are at 1 mol/L, and water is the pure liquid.", "energies": "Final energies are single points by PySCF, in the def2-TZVPD basis with density fitting, in SMD's continuum of water at 25 °C, with SMD18's radii for Br and I and at least 2 Å for each metal. Elements past Kr have def2's scalar-relativistic core potentials, and there is no other relativity, no spin–orbit coupling and no counterpoise correction. The second continuum is C-PCM, with 1.2 times the van der Waals radii (1.32 Å for H, and at least 2.4 Å for metals) and no surface tensions. The values in a vacuum are on the same structures. There most ions with two or more negative charges don't bind their last electrons, which only the basis holds in. CCSD(T) is a composite estimate of its basis limit in a vacuum, with ωB97M-V's solvation energy added: Hartree–Fock in quadruple zeta, MP2's correlation extrapolated from triple and quadruple zeta (both by PySCF), and Psi4's DLPNO-CCSD(T) less its local MP2 in triple zeta, with its normal cut-offs, but for a tight one on pairs and looser ones on triples. The bases are jun-cc-pV(n+d)Z for H, B to F and Al to Cl, cc-pwCVnZ for the d block, and aug-cc-pwCVnZ less its highest diffuse shell for the heavier p block, with core potentials from Cu on. The d block's outer cores and the heavier p block's d shells are correlated, and other cores are frozen. On 14 small reactions of ours, the local approximation was 0.014 eV (0.6% of their mean size) from canonical CCSD(T) on average, and at most 0.04 eV (3%), and bound every complex a little too weakly.", "water": "With outer waters, a water molecule's chemical potential is the step from (H₂O)₁₂ to (H₂O)₁₃, by the means of about 16 searches of each. Without them, it's that of one molecule in the continuum, at 55.34 mol/L.", "properties": "Charges, spins and Wiberg's bond orders are of ωB97M-V's orbitals in SMD, in intrinsic atomic orbitals that are built on the free atoms' Hartree–Fock orbitals. The frontier levels are that calculation's too, where the lowest empty one is often a diffuse state, and the dipole is about the centre of mass.", "tests": "Of 464 species that were searched again with twice the starts, 13 came out over 14 kJ/mol lower with outer waters, which is 2.5 powers of ten in a constant, and 13 as much higher. The largest fall was 25 kJ/mol. Of 925 searches of outer waters on ions that had several, 1 ended over 25 kJ/mol above their middle one, or the lower of two. Such a stray is left out, but wouldn't be noticed in a complex with a ligand, which nearly always has only one. In 189 reactions with no outer waters, ωB97M-V/def2-QZVPPD was 2.9 kJ/mol from the main method on average (4.2% of their free energies' mean size). In 189 reactions with no outer waters, ωB97M-V by Psi4 was 0.9 kJ/mol from the main method on average (1.3% of their free energies' mean size).", "runs": "The runs below include those on rival forms, whose warnings needn't apply to the forms that are used."}, "results": [{"model": "with 12 outer waters", "equation": "[Hg(H₂O)₆]²⁺ + Br⁻ ⇌ [HgBr(H₂O)₅]⁺ + H₂O", "known_error": "Against 553 binding constants that were measured, or follow from measured constants, ωB97M-V's values with 12 outer waters were 2.5 powers of ten off on average (50% of their mean size), with a mean error of +1.8. The other methods' average misses were: PBE0-D3(BJ) 3.3, r²SCAN-D4 2.9, CCSD(T) 2.5 (on 131). Between like-charged cases that differ only in the ion or the ligand, the 2741 changes were off by 67% of their measured mean size, and 92% of the 1754 of a power of ten or more had the right sign. Within one oxidation state, the 2708 changes were off by 67% of their measured mean size, and 92% of the 1736 of a power of ten or more had the right sign. The check of ωB97M-V, whose marks were 2 powers of ten, 50% and 85%, was missed. For the 270 with a ligand that we class, like this one, as binding by one donor, the mean error was +0.3, with a standard deviation of 1.9. For the 137 with this case's charges, the mean error was +1.3, with a standard deviation of 2.0. For the 16 with this ion, the mean error was +0.4, with a standard deviation of 3.3. For the 9 with this ligand, the mean error was −0.7, with a standard deviation of 1.3.", "scatter": "Independent searches of one solute's outer waters scatter by about 6 kJ/mol, which here is a standard deviation of about 1.4 in the value.", "log₁₀ K of binding": {"ωB97M-V": 8.0, "PBE0-D3(BJ)": 8.7, "r²SCAN-D4": 8.2}, "agreement": "The 3 methods agree in sign, and span 0.7, or 9% of ωB97M-V's value. They share the structures and the model of the water, whose errors aren't in that spread."}, {"model": "with no outer waters", "equation": "[Hg(H₂O)₆]²⁺ + Br⁻ ⇌ [HgBr(H₂O)₄]⁺ + 2 H₂O", "known_error": "Against 553 binding constants that were measured, or follow from measured constants, ωB97M-V's values with no outer waters were 9.3 powers of ten off on average (185% of their mean size), with a mean error of +9.3. The other methods' average misses were: PBE0-D3(BJ) 10.0, r²SCAN-D4 10.1, LC-ωPBE-D3(BJ) 10.4, CCSD(T) 9.1 (on 188). Between like-charged cases that differ only in the ion or the ligand, the 2741 changes were off by 121% of their measured mean size, and 93% of the 1754 of a power of ten or more had the right sign. Within one oxidation state, the 2708 changes were off by 120% of their measured mean size, and 93% of the 1736 of a power of ten or more had the right sign. The check of ωB97M-V, whose marks were 2 powers of ten, 50% and 85%, was missed. For the 270 with a ligand that we class, like this one, as binding by one donor, the mean error was +6.9, with a standard deviation of 5.1. For the 137 with this case's charges, the mean error was +7.7, with a standard deviation of 4.2. For the 16 with this ion, the mean error was +5.6, with a standard deviation of 5.1. For the 9 with this ligand, the mean error was +8.0, with a standard deviation of 1.6.", "log₁₀ K of binding": {"ωB97M-V": 18.2, "PBE0-D3(BJ)": 20.2, "r²SCAN-D4": 19.0, "LC-ωPBE-D3(BJ)": 19.4, "CCSD(T)": 22.7}, "agreement": "The 5 methods agree in sign, and span 4.5, or 25% of ωB97M-V's value. They share the structures and the model of the water, whose errors aren't in that spread.", "in_another_continuum": {"ωB97M-V in C-PCM": 16.4}}], "free_energy's_parts_kJ_per_mol": {"ωB97M-V energy in a vacuum": -834.4, "ωB97M-V SMD solvation": 767.9, "B3LYP-D4 nuclear motion, with spin and symmetry": -37.4, "total with no outer waters": -103.9, "ωB97M-V change to the model with outer waters": 58.1, "total with 12 outer waters": -45.8}, "species": [{"species": "[Hg(H₂O)₆]²⁺", "spin": "singlet", "coordination_number": 6, "shape": "octahedral", "bonds_to_the_centre": [{"donor": "H₂O", "B3LYP-D4_lengths_Å": [2.402, 2.407, 2.409, 2.412, 2.415, 2.415], "ωB97M-V_bond_orders": [0.13, 0.12, 0.12, 0.12, 0.12, 0.12]}], "ωB97M-V_charges_e": {"Hg": 1.53, "H₂O, on average": 0.08}, "most_positive_proton": {"on": "O", "ωB97M-V_charge_e": 0.434, "B3LYP-D4_bond_length_Å": 0.972}, "ωB97M-V_levels_eV": {"highest filled": -11.367, "lowest empty": -0.404}, "ωB97M-V_dipole_D": 6.81, "ωB97M-V_SMD_solvation_energy_kJ_per_mol": -915.9, "CCSD_T1_diagnostic": 0.012, "B3LYP-D4_zero_point_energy_kJ_per_mol": 376.8, "B3LYP-D4_symmetric_stretch_of_the_bonds_to_the_centre_cm⁻¹": 297, "symmetry_number": 24, "searched": {"relaxations by the learned potential": 264, "constitutions ranked by DFT": 12, "forms that DFT began to relax": 9}, "other_forms": [{"form": "[Hg(H₂O)₇]²⁺", "spin": "singlet", "shape": "capped octahedral", "donors": {"H₂O": 7}, "free_energy_above_it_with_no_outer_waters_kJ_per_mol": {"ωB97M-V": 3.3, "PBE0-D3(BJ)": 9.0, "r²SCAN-D4": 0.2, "LC-ωPBE-D3(BJ)": 9.9}}, {"form": "[Hg(H₂O)₅]²⁺", "spin": "singlet", "shape": "trigonal bipyramidal", "donors": {"H₂O": 5}, "free_energy_above_it_with_no_outer_waters_kJ_per_mol": {"ωB97M-V": 6.7, "PBE0-D3(BJ)": 5.3, "r²SCAN-D4": 10.8, "LC-ωPBE-D3(BJ)": 2.3}}], "forms_compared_with_outer_waters": {"about": "Each is from its own search, and as DFT left it. Their free energies are by ωB97M-V and the learned potential's vibrations, and are unsure by about 10 kJ/mol. ", "forms": [{"form": "[Hg(H₂O)₆]²⁺", "spin": "singlet", "shape": "octahedral", "donors": {"H₂O": 6}, "free_energy_kJ_per_mol": 0}, {"form": "[Hg(H₂O)₇]²⁺", "spin": "singlet", "shape": "capped octahedral", "donors": {"H₂O": 7}, "free_energy_kJ_per_mol": 2}]}, "its_clusters_with_outer_waters": [{"hydrogen_bonds_given_to_the_outer_waters": 11, "hydrogen_bonds_taken_from_them": 4, "ωB97M-V_charge_on_them_e": 0.54, "B3LYP-D4_bonds_to_the_centre_Å": {"H₂O": [2.386, 2.406, 2.412, 2.422, 2.432, 2.455]}, "ωB97M-V_chemical_potential_less_that_with_no_outer_waters_kJ_per_mol": -19.4}, {"hydrogen_bonds_given_to_the_outer_waters": 11, "hydrogen_bonds_taken_from_them": 3, "ωB97M-V_charge_on_them_e": 0.63, "B3LYP-D4_bonds_to_the_centre_Å": {"H₂O": [2.362, 2.407, 2.408, 2.448, 2.449, 2.476]}, "ωB97M-V_chemical_potential_less_that_with_no_outer_waters_kJ_per_mol": -22.4}]}, {"species": "Br⁻", "spin": "singlet", "ωB97M-V_most_negative_donor's_charge_e": -1.0, "ωB97M-V_levels_eV": {"highest filled": -8.432, "lowest empty": 1.622}, "ωB97M-V_dipole_D": 0.0, "ωB97M-V_SMD_solvation_energy_kJ_per_mol": -253.0, "CCSD_T1_diagnostic": 0.0053, "B3LYP-D4_zero_point_energy_kJ_per_mol": 0.0, "symmetry_number": 1, "its_clusters_with_outer_waters": [{"hydrogen_bonds_given_to_the_outer_waters": 0, "hydrogen_bonds_taken_from_them": 4, "ωB97M-V_charge_on_them_e": -0.25, "ωB97M-V_chemical_potential_less_that_with_no_outer_waters_kJ_per_mol": -22.8}, {"hydrogen_bonds_given_to_the_outer_waters": 0, "hydrogen_bonds_taken_from_them": 5, "ωB97M-V_charge_on_them_e": -0.27, "ωB97M-V_chemical_potential_less_that_with_no_outer_waters_kJ_per_mol": -19.4}, {"hydrogen_bonds_given_to_the_outer_waters": 0, "hydrogen_bonds_taken_from_them": 4, "ωB97M-V_charge_on_them_e": -0.24, "ωB97M-V_chemical_potential_less_that_with_no_outer_waters_kJ_per_mol": -23.0}]}, {"species": "[HgBr(H₂O)₄]⁺", "spin": "singlet", "coordination_number": 5, "shape": "distorted square pyramidal", "opposite_each_other": ["Br and H₂O"], "bonds_to_the_centre": [{"donor": "Br", "B3LYP-D4_lengths_Å": [2.497], "ωB97M-V_bond_orders": [0.53]}, {"donor": "H₂O", "B3LYP-D4_lengths_Å": [2.297, 2.462, 2.555, 2.593], "ωB97M-V_bond_orders": [0.14, 0.08, 0.06, 0.06]}], "ωB97M-V_charges_e": {"Hg": 1.37, "Br": -0.61, "H₂O, on average": 0.06}, "most_positive_proton": {"on": "O", "ωB97M-V_charge_e": 0.439, "B3LYP-D4_bond_length_Å": 0.973}, "ωB97M-V_levels_eV": {"highest filled": -10.2, "lowest empty": -0.363}, "ωB97M-V_dipole_D": 12.21, "ωB97M-V_SMD_solvation_energy_kJ_per_mol": -339.4, "CCSD_T1_diagnostic": 0.0118, "B3LYP-D4_zero_point_energy_kJ_per_mol": 250.9, "symmetry_number": 1, "searched": {"relaxations by the learned potential": 132, "constitutions ranked by DFT": 6, "forms that DFT began to relax": 6}, "other_forms": [{"form": "[HgBr(H₂O)₃]⁺", "spin": "singlet", "shape": "tetrahedral", "donors": {"Br": 1, "H₂O": 3}, "free_energy_above_it_with_no_outer_waters_kJ_per_mol": {"ωB97M-V": 1.7, "PBE0-D3(BJ)": 0.1, "r²SCAN-D4": 5.2, "LC-ωPBE-D3(BJ)": -1.6}}, {"form": "[HgBr(H₂O)₂]⁺", "spin": "singlet", "shape": "T-shaped", "donors": {"Br": 1, "H₂O": 2}, "free_energy_above_it_with_no_outer_waters_kJ_per_mol": {"ωB97M-V": 4.9, "PBE0-D3(BJ)": -0.4, "r²SCAN-D4": 9.6, "LC-ωPBE-D3(BJ)": -2.5}}], "B3LYP-D4_harmonic_wavenumbers_cm⁻¹": "53i 8 32 39 50 54 65 76 81 107 143 147 178 198 214 299 365 372 397 418 443 495 537 637 1558 1572 1574 1575 3722 3746 3750 3753 3802 3823 3829 3832", "B3LYP-D4_atoms_Å": "Hg 0.000 0.000 0.000; Br 0.371 -2.356 -0.740; O -2.235 -0.045 1.315; O -0.897 2.093 -0.301; O 2.038 1.324 -0.789; O 0.847 0.787 2.174; H -2.783 -0.770 0.971; H 2.649 1.368 -0.035; H 0.257 1.485 2.506; H -0.246 2.788 -0.100; H 0.772 0.070 2.825; H -1.617 2.211 0.344; H -2.025 -0.311 2.225; H 2.510 0.799 -1.455", "forms_compared_with_outer_waters": {"about": "Each is from its own search, and as DFT left it. Their free energies are by ωB97M-V and the learned potential's vibrations, and are unsure by about 10 kJ/mol. ", "forms": [{"form": "[HgBr(H₂O)₅]⁺", "spin": "singlet", "shape": "octahedral", "donors": {"Br": 1, "H₂O": 5}, "free_energy_kJ_per_mol": 0}, {"form": "[HgBr(H₂O)₄]⁺", "spin": "singlet", "shape": "trigonal bipyramidal", "donors": {"Br": 1, "H₂O": 4}, "free_energy_kJ_per_mol": 4}]}, "its_clusters_with_outer_waters": [{"its_form_in_this_cluster": {"form": "[HgBr(H₂O)₅]⁺", "spin": "singlet", "shape": "octahedral", "donors": {"Br": 1, "H₂O": 5}}, "hydrogen_bonds_given_to_the_outer_waters": 10, "hydrogen_bonds_taken_from_them": 6, "ωB97M-V_charge_on_them_e": 0.33, "B3LYP-D4_bonds_to_the_centre_Å": {"Br": [2.552], "H₂O": [2.301, 2.551, 2.599, 2.626, 2.662]}, "ωB97M-V_chemical_potential_less_that_with_no_outer_waters_kJ_per_mol": -2.6}], "the_first_cluster's_B3LYP-D4_atoms_Å": "Hg 0.000 0.000 0.000; Br 0.535 -2.495 -0.031; O -1.613 -0.132 2.114; O -0.802 2.156 0.053; O 1.647 0.824 -1.765; O 1.575 0.984 1.819; H -1.155 -0.780 2.709; H 2.486 0.833 -1.239; H 0.965 1.574 2.311; H -0.416 2.638 -0.725; H 1.814 0.254 2.440; H -1.790 2.176 -0.085; H -1.442 0.749 2.504; H 1.734 0.113 -2.454; O -1.819 -0.335 -1.864; H -2.001 0.536 -2.299; H -2.562 -0.482 -1.238; O -3.459 2.212 -0.369; H -3.706 1.291 -0.106; H -3.972 2.807 0.199; O -3.596 -0.421 0.279; H -4.347 -0.969 0.552; H -2.957 -0.416 1.035; O 0.252 3.050 -2.249; H 0.900 2.299 -2.197; H 0.767 3.859 -2.385; O -2.321 2.147 -2.961; H -1.442 2.560 -2.818; H -2.832 2.375 -2.159; O 3.665 0.829 0.053; H 4.408 1.476 0.068; H 3.025 1.109 0.744; O -0.584 2.452 2.754; H -0.701 2.660 1.801; H -0.737 3.276 3.240; O 1.772 -1.117 -3.643; H 1.982 -0.755 -4.517; H 0.850 -1.472 -3.724; O -0.788 -2.071 -3.687; H -1.236 -1.480 -3.031; H -1.250 -1.914 -4.524; O -0.269 -1.888 3.697; H 0.690 -1.696 3.574; H -0.433 -1.752 4.643; O 3.758 -1.779 0.995; H 3.842 -0.867 0.627; H 2.985 -2.148 0.530; O 5.808 2.572 0.006; H 6.114 2.840 0.887; H 5.607 3.407 -0.444; O 2.386 -1.190 3.281; H 2.967 -1.482 2.532; H 2.972 -1.051 4.040"}], "run_times": ["a search by a learned potential (OrbMol-v2, with a cheap continuum), with single points by B3LYP-D4 in C-PCM water in PySCF, 2 runs (3 to 19 atoms): 18 to 191 s each on 8 vCPUs (AMD EPYC).", "relaxation of the likeliest forms by B3LYP-D4 in C-PCM water, in PySCF, 4 runs (17 to 22 atoms): 217 to 599 s each on 8 vCPUs (AMD EPYC, Intel Xeon).", "a search by a learned potential (OrbMol-v2, with a cheap continuum), with single points and forces by B3LYP-D4 in C-PCM water in PySCF, 2 runs (17 to 22 atoms): 149 to 355 s each on 8 vCPUs (AMD EPYC, Intel Xeon).", "relaxation of the likeliest forms by B3LYP-D4 in C-PCM water, in PySCF (3 atoms): 17 s on 4 vCPUs (AMD EPYC).", "vibrations by B3LYP-D4 in C-PCM water, in PySCF, 3 runs (3 to 11 atoms): 5 to 219 s each on 4 vCPUs (AMD EPYC).", "def2-TZVPD single points in PySCF, in four functionals in SMD water, and in ωB97M-V also in C-PCM and a vacuum, 12 runs (1 to 22 atoms): 11 to 422 s each on 4 vCPUs (AMD EPYC, Intel Xeon).", "vibrations by B3LYP-D4 in C-PCM water, in PySCF, 5 runs (14 to 22 atoms): 173 to 445 s each on 16 vCPUs (AMD EPYC, Intel Xeon).", "a search of outer waters by a learned potential (OrbMol-v2, with a cheap continuum), 9 runs (37 to 58 atoms): 426 to 999 s each on 32 vCPUs (AMD EPYC, Intel Xeon).", "relaxation with outer waters by B3LYP-D4 in C-PCM water, in PySCF, 9 runs (37 to 58 atoms): 309 to 1,256 s each on 16 vCPUs (AMD EPYC, Intel Xeon).", "def2-TZVPD single points in PySCF, in three functionals in SMD water, 2 runs (58 atoms): 706 to 980 s each on 32 vCPUs (AMD EPYC).", "def2-TZVPD single points in PySCF, in three functionals in SMD water, 4 runs (50 to 55 atoms): 1,007 to 1,655 s each on 16 vCPUs (AMD EPYC, Intel Xeon).", "vibrations with outer waters by B3LYP-D4 in C-PCM water, in PySCF, 9 runs (37 to 55 atoms): 790 to 3,810 s each on 32 vCPUs (AMD EPYC, Intel Xeon).", "single point by B3LYP-D4 in C-PCM water, in PySCF (1 atoms): 13 s on 4 vCPUs (AMD EPYC).", "def2-TZVPD single points in PySCF, in three functionals in SMD water, 3 runs (37 atoms): 606 to 923 s each on 8 vCPUs (AMD EPYC).", "a search for forms with more bound waters by a learned potential (OrbMol-v2, with a cheap continuum), with single points by B3LYP-D4 in C-PCM water in PySCF (17 atoms): 41 s on 8 vCPUs (AMD EPYC)."]}